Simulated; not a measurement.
{"fragment": "Cl", "formula": "Cl", "face": "Mo(321)", "about": "Part of a network of reactions for the thermal atomic layer deposition of Mo on itself. The slab was cut from the crystal at rev-vdW-DF2's lattice (a = 3.149 Å), and is 8.2 Å thick, with its lowest 45% of atoms held. It has narrow (110) terraces, between close-packed steps. In rev-vdW-DF2's tests of this slab with Cl, CO and an adatom, a finer k-mesh than the energies' moved an energy of adsorption by up to 0.02 eV (0.9%), a wider cell (where the site was the same) by 0.010 eV (0.5%), and more held layers by 0.007 eV (0.4%), where the percentages are of those energies' mean size.", "method": "Plane-wave PAW DFT. rev-vdW-DF2 made the structures and vibrations, from starts that learned potentials proposed, and r²SCAN+rVV10, optB88-vdW and RPBE are single points on those structures. optB88-vdW is close kin to rev-vdW-DF2, so their agreement shows little, and RPBE has no dispersion, so it binds large fragments too weakly. A star marks what is adsorbed. Each fragment is alone in its cell on a clean face, where a film that grows is crowded and rough. Energies are electronic, with no zero-point energy unless they say so. The slab is Mo66, with its lowest 30 atoms held, in a cell of 1.11 nm² by 22.5 Å, with a dipole correction. Its k-mesh is 2×2 shifted for structures and 3×3 for energies, which are extrapolated from a Gaussian smearing of 0.2 eV. Each energy had a search for lower electronic states. rev-vdW-DF2's also tested for a magnet, and the other methods have spin only where it found one. Free molecules and solids were relaxed in rev-vdW-DF2 too, in cells and meshes of their own, and each method has one cutoff for them and the slab. Atoms count as bonded within 1.22 times the sum of their covalent radii plus 0.1 Å, and hollows of different stacking aren't told apart. Wavenumbers are with the slab held still, so by the reduced mass the stretch of a bond to one of its atoms is too low, by up to about half where that atom is much the lighter.", "search": "The learned potential PET-MAD relaxed 32 starts, which were made by docking it at random sites. Another learned potential relaxed 48 more starts. DFT relaxed 3 of the proposed structures.", "known_errors": ["Against 9 binding energies of H, O and small molecules on Ru, Rh and Ir, derived from measurements, the mean absolute error was 0.33 eV (29% of the mean size) in rev-vdW-DF2, 0.49 (43%) in r²SCAN+rVV10, 0.33 (29%) in optB88-vdW and 0.29 (25%) in RPBE. In rev-vdW-DF2, all of them were too strong. RPBE's error is mostly that of NH₃ and two alkanes, which it binds too weakly or not at all. In rev-vdW-DF2, 7 differences between them of over 0.2 eV (0.61 on average) were 25% off, and 100% had the right sign. So rev-vdW-DF2 missed our pass mark (0.2 eV and 25%, with differences under 50% off and 85% right in sign). Trends between faces are barely tested. No measured case had a halogen, a precursor or a large ligand, or was on Mo or a compound.", "A random 75 early fragments were searched again, about three times as hard and from another seed. In rev-vdW-DF2 that found a state over 0.1 eV lower (3% of a mean formation energy) in 6 of them, by at most 0.8 eV. The larger ones among them had had about 50 to 65 starts on PET-MAD, where later ones have 112."], "adsorption_energy_eV": {"reaction": "Cl(g) → Cl*", "unpaired_electrons_in_the_gas": 1, "rev-vdW-DF2": -4.7, "r²SCAN+rVV10": -4.9, "optB88-vdW": -4.68, "RPBE": -4.27, "range": "0.63 eV, 14% of their mean size (0.22 eV without RPBE)", "signs": "agree"}, "formation_energy_eV": {"reaction": "HCl(g) → Cl* + 0.5 H2(g)", "rev-vdW-DF2": -2.42, "r²SCAN+rVV10": -2.63, "optB88-vdW": -2.47, "RPBE": -2.07, "range": "0.56 eV, 23% of their mean size (0.21 eV without RPBE)", "signs": "agree"}, "desorption": {"about": "Whole, by detailed balance with an ideal gas, assuming that every collision sticks with no barrier, on 15 sites a nm². It may react sooner. The adsorbate's atoms vibrate harmonically on a rigid slab, with imaginary modes and those under 50 cm⁻¹ raised to that, which understates the entropy of what is loosely bound.", "°C": [200, 300, 400], "rev-vdW-DF2_zero_point_change_on_adsorbing_eV": 0.03, "free_energy_of_adsorption_at_10_Pa_eV": {"rev-vdW-DF2": [-3.7, -3.5, -3.29], "r²SCAN+rVV10": [-3.9, -3.69, -3.49], "optB88-vdW": [-3.68, -3.47, -3.27], "RPBE": [-3.28, -3.07, -2.87]}, "log10_rate_constant_per_s": {"rev-vdW-DF2": [-35.3, -26.7, -20.6], "r²SCAN+rVV10": [-37.4, -28.4, -22.1], "optB88-vdW": [-35.0, -26.4, -20.4], "RPBE": [-30.8, -22.9, -17.4], "range": [6.6, 5.5, 4.7], "range_without_RPBE": [2.4, 2.0, 1.7]}}, "in_rev-vdW-DF2": {"bonded": "Cl to 2 Mo", "bonds_to_the_slab_Å": {"Cl1–Mo(s)": [2.46, 2.46]}, "bader_charge_e": -0.59, "work_function_eV": {"clean": 4.45, "with_it": 4.62}, "d_band_centre_of_the_bonded_atoms_when_clean_eV": -0.15, "largest_move_of_a_slab_atom_Å": 0.11, "wavenumbers_cm-1": "64 155 269", "poses_and_their_eV_above_it_on_the_structures_mesh": [["Cl to 2 Mo", 0.0], ["Cl to 3 Mo", 0.42]], "structure_Å": "Cl1 0.00 0.00 2.08; Mo(s) -1.17 0.83 0.09; Mo(s) 0.86 -1.12 0.06"}, "run_times": ["a search for a fragment's poses with the learned potential PET-MAD (67 atoms): 61 s on 16 vCPUs (AMD EPYC).", "relaxations with a learned potential, and not DFT (67 atoms): 5 s on one shared H100.", "rev-vdW-DF2 relaxation of a slab, 4 runs (66 to 67 atoms): 29 to 126 s each on 16 vCPUs (AMD EPYC).", "rev-vdW-DF2 single point on a slab, with a search for lower electronic states, 3 runs (66 to 67 atoms): 15 to 340 s each on 16 vCPUs (AMD EPYC).", "r²SCAN+rVV10 single point on a slab, with a search for lower electronic states, 2 runs (66 to 67 atoms): 109 to 161 s each on 16 vCPUs (AMD EPYC).", "optB88-vdW single point on a slab, with a search for lower electronic states, 2 runs (66 to 67 atoms): 31 to 76 s each on 16 vCPUs (AMD EPYC).", "RPBE single point on a slab, with a search for lower electronic states, 2 runs (66 to 67 atoms): 29 to 48 s each on 16 vCPUs (AMD EPYC).", "rev-vdW-DF2 force constants of an adsorbate by finite differences in the DFT code (67 atoms): 116 s on 16 vCPUs (AMD EPYC)."]}